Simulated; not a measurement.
{"formula": "La3PSe6", "space_group": "Cmc2_1", "property": "refractive index and optical absorption", "method": {"name": "r²SCAN+rVV10 by independent particles, moved to HSE06's gap, without excitons, local fields, phonons or spin–orbit coupling", "program": "dft", "known_error": "In our tests on 54 crystals with direct gaps over 1.2 eV, it missed the refractive index measured below the gap by 3% on average, while Abbe numbers were about a quarter too high, and absorption near the edge was often only half the measured."}, "notes": ["r²SCAN+rVV10 misplaces the f levels of La, so the transitions from or to them are unreliable.", "The onsets share the error of HSE06's gap. In our tests on 150 semiconductors to which it gave 1 to 4 eV, HSE06 missed the measured gap by 0.3 eV on average, and was up to about 1 eV too narrow in ionic ones.", "Coordinates of k are in the reciprocal axes of the conventional cell.", "The remaining notes are on the crystal's structure and ground state.", "The gap in r²SCAN+rVV10 is typically 20 to 30% too narrow, by our tests."], "structure": {"cell": {"a": 11.411, "b": 14.042, "c": 7.535}, "sites": [["La", "4a", 0, 0.1045, 0], ["La", "8b", 0.1868, 0.3999, 0.0688], ["P", "4a", 0, 0.3186, 0.6541], ["Se", "4a", 0, 0.2813, 0.2193], ["Se", "4a", 0, 0.4698, 0.794], ["Se", "8b", 0.161, 0.0228, 0.2853], ["Se", "8b", 0.1595, 0.2454, 0.7796]], "relaxed_in": "r²SCAN+rVV10", "starting_structure": "a calculated one from the Alexandria database"}, "values": {"refractive_index_at_long_wavelengths": 2.63, "electronic_permittivity": 6.93, "refractive_index_at_589_nm": 2.95, "refractive_index_at_589_nm_by_polarisation": {"along a": 2.96, "along b": 2.95, "along c": 2.96}, "birefringence_at_long_wavelengths": 0.065, "birefringence_at_589_nm": 0.011, "abbe_number": null, "onset_of_direct_absorption_at_1_per_μm_eV": 2.34, "onset_above_band_gap_eV": 0.17, "onset_of_direct_absorption_at_10_per_μm_eV": 2.6, "direct_absorption_at_589_nm_per_μm": 0, "efficiency_of_an_ideal_solar_cell_0.5_μm_thick_by_direct_absorption_percent": 13.8}, "ground_state": {"method": "r²SCAN+rVV10", "program": "dft", "energy_above_hull_meV_per_atom": 133, "magnetic_order": "none"}, "notes_on_the_results": {"notes": ["Every transition is moved up by 0.48 eV, which makes the least direct gap 2.34 eV, as in HSE06. The band gap in HSE06 is 2.17 eV, and without phonons nothing is absorbed between the two.", "The transition across r²SCAN+rVV10's least direct gap, at a point near k = (0, 0.43, 0.24), is weak: its Kane energy 2|p|²/m is 0.17 eV, as a mean over polarisations (0.00 along a, 0.04 along b and 0.48 along c). The first transition at that point whose mean Kane energy is 1 eV or more lies 1.69 eV higher.", "Some polarisation reaches 1 per μm at 2.34 eV, and at 2.45 eV all of them do, a spread of 0.11 eV. By axis, it is first reached at 2.45 eV along a, 2.36 eV along b and 2.34 eV along c.", "Up to 9 eV, the mean ε₂, smoothed by 0.1 eV, has peaks of 8.4 at 4.5 eV and 8.5 at 6.4 eV.", "The mean index rises by 0.4706 from 656 to 486 nm, for an Abbe number of 4.2, which doesn't count, since the crystal absorbs at or near those wavelengths.", "Sunlight (AM1.5G) offers 11.1 mA/cm² above the band gap of 2.17 eV, of which a film 500 nm thick on a mirror, with no reflection at its front, absorbs 8.1 by direct transitions. With only the radiative loss of a perfect absorber with that gap, a film's efficiency would be 13.8%."]}, "run_times": {"this_property": ["HSE06 single point with band energies (20 atoms, 3×3×3 k-mesh, bands at 8 k-points): 64 s on 32 vCPUs (Intel Xeon).", "r²SCAN+rVV10 single point with independent-particle optics (20 atoms, 36 k-points, 312 bands, k·p interpolation between the k-points): 3.0 min on 4 vCPUs (AMD EPYC).", "r²SCAN+rVV10 single point with independent-particle optics (20 atoms, 36 k-points, 1 k-point for the optics, 110 empty bands): 2.0 min on 4 vCPUs (AMD EPYC).", "Together these used 54 vCPU-minutes."]}}